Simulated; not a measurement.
{"formula": "Li2EuGeO2S2", "space_group": "C2", "property": "Bader charges", "method": {"name": "r²SCAN, with Bader's analysis of the density", "program": "our DFT code", "known_error": "In our tests on over 100 crystals, our DFT code's and VASP's mean charges of an element differed by 0.01 e in the median, and by about 0.3 e at most, in perchlorates, where our DFT code's match a calculation with all the electrons."}, "notes": ["A Bader charge is not an oxidation state: in a salt it's usually smaller, and in an alloy it also counts how the atoms share the space.", "Our own script averages the atoms' charges, and gives any maximum of the density on a bond between two like atoms of a non-metal or metalloid to those atoms.", "The remaining notes are on the crystal's structure and ground state.", "r²SCAN can make the volume of a compound of divalent Eu 5% too small.", "r²SCAN puts europium's filled 4f states too high, so the real gap may be much wider than r²SCAN's.", "r²SCAN can choose the wrong magnetic order, or give one to a crystal that really has none."], "caution": "The crystal's structure or ground state is in some doubt; see the notes after the results.", "structure": {"cell": {"a": 9.419, "b": 5.593, "c": 5.833, "beta": 120.25}, "sites": [["Li", "4c", 0.2432, 0, 0.6618], ["Eu", "2a", 0, 0.9265, 0], ["Ge", "2b", 0, 0.5515, 0.5], ["O", "4c", 0.1323, 0.7283, 0.4365], ["S", "4c", 0.1426, 0.3195, 0.8501]], "relaxed_in": "r²SCAN", "starting_structure": "a calculated one from the Open Quantum Materials Database"}, "values": {"mean_charges_e": {"Li": 0.9, "Eu": 1.55, "Ge": 1.92, "O": -1.43, "S": -1.2}, "mean_basin_volumes_Å3": {"Li": 3.5, "Eu": 20.3, "Ge": 10.2, "O": 17.6, "S": 30.0}}, "ground_state": {"method": "r²SCAN", "program": "our DFT code", "energy_above_hull_meV_per_atom": 78, "magnetic_order": "ferromagnetic", "kind_of_order_is_decided_in_this_method": false}, "notes_on_the_results": {"notes": ["The remaining notes are on the crystal's structure and ground state.", "The magnetic order is undecided, since the lowest states are too close to rank with confidence.", "The gap depends on the order: in r²SCAN and on the same k-points, another state, with opposed spins and no net moment, has a gap that is 0.10 eV wider."]}, "run_times": {"this_property": ["Our DFT code, r²SCAN single point with Bader charges (8 atoms, 294 k-points, spin-polarised): 50 s on 16 vCPUs (Intel Xeon)."]}}